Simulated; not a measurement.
{"material": "amorphous Si₄O₅N₂", "defect": "F in place of O", "method": "These results are calculated by density functional theory, in the hybrid HSE06 unless a key names another functional. The film is modelled by 6 periodic cells, with no surface, which were chosen from 32 for a low energy, a wide gap and few dangling bonds. First learned NEP potentials quenched them from the melt at about 4 K/ps and a chosen density, with springs against gas molecules, and the learned PET-MAD-S 1.6 annealed those. r²SCAN then aged each by keeping whichever of over 100 local disturbances lowered it, and r²SCAN+rVV10 relaxed it to zero stress. Plain r²SCAN then relaxed its atoms once more. Each site is a random O atom of a cell. The film only relaxes about the defect, and isn't melted or annealed with it, so an impurity that was there during growth may be bonded otherwise. Our plane-wave PAW DFT code relaxed each charge at fixed volume and spin, first in r²SCAN (500 eV) from distorted starts and from the neighbouring charges' structures, and then in HSE06 (450 eV) from the best of those, at the k-point (¼, ¼, ¼), with Γ too for the band edges. Spin–orbit coupling and zero-point motion are left out. Charged cells have Kumagai and Oba's correction, and vertical levels that of Gake et al., both in our own code, with the film's dielectric constants from perturbation theory in r²SCAN, at Γ in one to three of its cells.", "known_error": "In our tests, mostly on vacancies, H and main-group guests in oxides and nitrides, a site's thermodynamic level in HSE06 moved by 0.05 eV in VASP at the same structures (root mean square), by 0.2 in a cell four times as large, and by 0.2 with 60% more starts, which moved a mean of six sites by 0.1. Most hardly moved, and a few by 1 eV or more. Those starts moved HSE06's vertical levels by 0.4 eV, and formation energies in both HSE06 and r²SCAN by 0.2, apart from two sites in Si₃N₄. Where we compared them, HSE06's gaps of such cells lay from about 1.5 eV under measured ones (SiO₂ and AlN) to about 1 over (Nb₂O₅), so whether a level near an edge is in a real film's gap isn't settled.", "check_against_measurements": "We found no measured level of an identified defect in an amorphous nitride. In HSE06, eleven vertical levels in amorphous oxides were 0.9 eV from measured absorption, photoemission and detrapping energies (root mean square), which misses our bar of 0.6, though an absorption also has the attraction that these leave out. The error in a change was 1.2 eV, against 2.1 for predicting none. HSE06's thermodynamic levels in two silicate glasses failed against redox potentials in melts: under 80% of pairs were in order, and changes were worse than predicting none. A melt compensates each charge and these cells don't, and the errors follow the defect's charge, by about 1 eV for each unit.", "warnings": ["Some of these results are doubtful; see the notes after them."], "definitions": "A level is the Fermi level at which two relaxed charges are equal in energy, whatever barrier lies between them. A vertical level keeps the atoms of its first charge, and has no attraction between electron and hole. Each method's edges are its own highest filled and lowest empty levels of the same cell with nothing added. They can be tail states, and they and the film's own traps can lie on the miscoordinated atoms that a fast quench leaves. U is the level at which a charge gains an electron less that at which it loses one. It is given only at sites where every carrier is on or beside the defect, so its mean needn't be the difference of the mean levels. A carrier counts as spread if under about half of it lies in a sphere of 15 atoms' volume. So small a cell can't hold a shallow, hydrogen-like state. A state with no unpaired electron is spin-restricted. Each method has its own state of each charge, which is the lowest that it found, except that one with a spread carrier has to be 0.7 eV lower to count, and one with a carrier trapped elsewhere 0.5 eV. Charges that weren't tried can be lower, as the film itself can trap further carriers. A bond is any contact within 0.45 Å of the covalent radii's sum that no third atom bridges at over 80°. Formation energies have the Fermi level at the method's own valence edge, and exchange atoms with F₂ molecules and O₂ molecules. They leave out what the glass itself gained, where undoing the defect shows a gain. An atom's spin or share is that in its Voronoi cell.", "charges_tried": ["+1", "0", "−1"], "site": "5 of 6", "place_angstrom": [7.49, 5.68, 11.44], "bonds_of_the_O_that_was_there_in_r2scan": "Si at 1.65, Si at 1.67 Å", "the_host_cells_atoms_by_number_of_bonds_in_r2scan": {"N": {"2": 1, "3": 19}, "O": {"2": 49, "3": 1}, "Si": {"4": 40}}, "structure_before_relaxing_made_from_the_r2scan_host": {"lattice_angstrom": [[11.436, -0.091, 0.064], [-0.092, 11.406, 0.148], [0.065, 0.148, 11.152]], "positions_angstrom": {"N1": [10.45, 8.49, 7.92], "N2": [9.74, 11.21, 1.17], "N3": [2.96, 6.52, 1.05], "N4": [5.6, 7.33, 1.32], "N5": [2.16, 5.39, 9.82], "N6": [3.51, 3.82, 0.92], "N7": [4.33, 5.38, 3.16], "N8": [11.22, 1.05, 9.98], "N9": [2.45, 9.31, 1.1], "N10": [0.33, 5.61, 5.06], "N11": [7.03, 7.51, 9.93], "N12": [4.31, 1.19, 1.29], "N13": [8.2, 6.93, 7.5], "N14": [7.2, 0.73, 1.1], "N15": [5.28, 9.98, 1.99], "N16": [6.26, 11.31, 6.02], "N17": [2.19, 2.65, 9.19], "N18": [9.1, 6.66, 4.91], "N19": [1.09, 6.95, 7.54], "N20": [9.8, 6.37, 9.81], "O21": [4.19, 5.6, 5.84], "O22": [6.23, 3.07, 0.58], "O23": [2.22, 8.06, 9.94], "O24": [4.86, 5.73, 10.52], "O25": [0.94, 4.33, 7.57], "O26": [7.29, 8.11, 3.23], "O27": [6.69, 2.39, 7.07], "O28": [11.41, 8.08, 5.4], "O29": [8.11, 5.45, 2.86], "O30": [5.93, 6.0, 7.82], "O31": [3.61, 6.83, 8.09], "O32": [10.62, 11.05, 7.28], "O33": [7.74, 1.95, 4.75], "O34": [1.38, 9.65, 6.94], "O35": [5.77, 0.77, 3.4], "O36": [5.89, 3.79, 4.95], "O37": [8.21, 4.31, 6.11], "O38": [3.22, 10.98, 3.24], "O39": [0.96, 0.05, 1.4], "O40": [11.27, 3.72, 9.96], "O41": [10.38, 4.05, 3.48], "O42": [2.35, 0.18, 10.29], "O43": [8.47, 3.08, 1.95], "O44": [10.83, 7.11, 2.96], "O45": [11.01, 2.24, 1.1], "O46": [3.73, 8.16, 3.11], "O47": [1.71, 4.38, 3.02], "O48": [0.44, 7.33, 0.61], "O49": [10.23, 5.76, 7.17], "O50": [0.22, 10.03, 10.8], "O51": [4.71, 2.51, 9.94], "O52": [1.6, 0.58, 7.84], "O53": [6.08, 8.7, 7.55], "O54": [3.87, 2.71, 3.37], "O55": [4.31, 1.54, 7.54], "O56": [10.2, 5.16, 1.26], "O57": [7.99, 11.05, 3.52], "O58": [0.58, 2.87, 4.9], "O59": [8.27, 10.01, 7.29], "O60": [7.67, 9.54, 1.24], "O61": [1.11, 0.33, 5.26], "O62": [4.05, 4.14, 7.96], "O63": [9.16, 7.47, 0.86], "O64": [9.38, 10.39, 9.61], "O65": [6.46, 6.28, 4.73], "O66": [6.15, 11.28, 8.44], "O67": [10.83, 0.9, 3.4], "O68": [8.9, 2.52, 10.7], "O69": [1.83, 1.58, 3.05], "Si70": [0.71, 1.43, 4.19], "Si71": [5.82, 1.01, 7.18], "Si72": [3.29, 4.06, 2.65], "Si73": [7.16, 3.13, 5.7], "Si74": [1.98, 7.77, 0.42], "Si75": [6.14, 6.56, 11.08], "Si76": [6.46, 8.71, 1.93], "Si77": [10.53, 6.76, 1.38], "Si78": [0.43, 4.24, 4.03], "Si79": [8.2, 10.95, 1.85], "Si80": [5.21, 5.24, 4.64], "Si81": [10.77, 6.86, 4.54], "Si82": [9.67, 10.0, 8.05], "Si83": [0.43, 5.59, 6.76], "Si84": [7.76, 6.69, 3.84], "Si85": [3.83, 2.69, 8.61], "Si86": [10.4, 10.98, 10.72], "Si87": [9.7, 7.01, 8.34], "Si88": [2.21, 6.85, 8.86], "Si89": [10.54, 2.49, 10.7], "Si90": [0.77, 11.15, 6.87], "Si91": [4.67, 2.62, 0.38], "Si92": [5.69, 0.29, 1.81], "Si93": [3.62, 9.64, 2.38], "Si94": [8.71, 5.83, 6.33], "Si95": [0.4, 8.38, 6.9], "Si96": [3.38, 1.22, 2.77], "Si97": [1.27, 4.06, 9.17], "Si98": [7.68, 2.35, 0.74], "Si99": [6.68, 10.19, 7.3], "Si100": [4.44, 5.62, 7.44], "Si101": [7.05, 0.5, 4.37], "Si102": [8.53, 6.79, 10.74], "Si103": [6.75, 7.35, 8.24], "Si104": [4.18, 6.84, 2.22], "Si105": [1.48, 10.52, 0.4], "Si106": [1.43, 1.13, 9.33], "Si107": [9.27, 4.42, 2.36], "Si108": [3.35, 5.38, 11.11], "Si109": [11.04, 0.76, 1.8], "F110": [7.49, 5.68, 11.44]}}, "gap_in_hse06_ev": 5.08, "gap_in_r2scan_ev": 4.14, "levels": [{"charges": "+1/0", "above_valence_edge_in_hse06_ev": 2.86, "below_conduction_edge_in_hse06_ev": 2.22, "above_valence_edge_in_r2scan_ev": 2.09, "notes_on_hse06": ["Here a carrier lies mainly on the film's atoms beyond the defect's first neighbours at charge 0, in a trap that the film has anyway or that the defect made."]}, {"charges": "0/−1", "above_valence_edge_in_hse06_ev": 3.28, "below_conduction_edge_in_hse06_ev": 1.81, "above_valence_edge_in_r2scan_ev": 2.63, "notes_on_hse06": ["Here a carrier lies mainly on the film's atoms beyond the defect's first neighbours at charge 0, in a trap that the film has anyway or that the defect made."]}], "states_in_hse06": [{"charge": "+1", "unpaired_electrons": 0, "lowest_of_the_charges_tried_at_fermi_levels": "below 2.86 eV", "formation_energy_in_hse06_ev": -1.5, "formation_energy_in_r2scan_ev": -0.82, "correction_included_in_hse06_ev": 0.36, "bonds_of_the_added_F": "Si at 1.75, Si at 1.85 Å", "unpaired_electrons_tried_in_either_method": [0], "starts": {"HSE06": 1, "r²SCAN": 7}, "largest_force_ev_per_angstrom": 0.011, "relaxed_positions_of_atoms_that_moved_over_0.15_angstrom": {"Si75": [6.03, 6.69, 11.05], "Si102": [8.57, 6.97, 10.67]}}, {"charge": "0", "unpaired_electrons": 1, "carriers": "some trapped elsewhere in the film", "lowest_of_the_charges_tried_at_fermi_levels": "above 2.86 eV and below 3.28 eV", "formation_energy_in_hse06_ev": 1.37, "formation_energy_in_r2scan_ev": 1.27, "bonds_of_the_added_F": "Si at 1.60 Å", "atoms_with_most_spin": [{"atom": "Si75", "spin": 0.65, "from_the_added_atom_angstrom": 3.0, "bonds": "O at 1.66, N at 1.73, N at 1.74 Å"}], "other_minima": [{"uncorrected_energy_over_this_in_hse06_ev": 0.44, "unpaired_electrons": 1}, {"uncorrected_energy_over_this_in_hse06_ev": 0.65, "unpaired_electrons": 1, "carriers": "on or beside the defect"}], "unpaired_electrons_tried_in_either_method": [1], "starts": {"HSE06": 4, "r²SCAN": 22}, "largest_force_ev_per_angstrom": 0.02, "relaxed_positions_of_atoms_that_moved_over_0.15_angstrom": {"Si75": [5.51, 7.29, 10.76], "F110": [7.83, 5.38, 11.33]}}, {"charge": "−1", "unpaired_electrons": 0, "carriers": "on or beside the defect", "lowest_of_the_charges_tried_at_fermi_levels": "above 3.28 eV", "formation_energy_in_hse06_ev": 4.65, "formation_energy_in_r2scan_ev": 3.9, "correction_included_in_hse06_ev": 0.32, "bonds_of_the_added_F": "Si at 1.64 Å", "shortest_new_or_shortened_unbridged_contacts_between_the_films_cations": ["Si75–Si102 at 2.36 Å"], "unpaired_electrons_tried_in_either_method": [0, 2], "starts": {"HSE06": 1, "r²SCAN": 21}, "largest_force_ev_per_angstrom": 0.028, "relaxed_positions_of_atoms_that_moved_over_0.15_angstrom": {"N1": [10.28, 8.53, 7.97], "N11": [6.15, 7.98, 9.47], "N13": [8.02, 6.95, 7.52], "N16": [6.21, 11.41, 5.9], "N19": [0.94, 6.94, 7.65], "N20": [9.6, 6.51, 9.9], "O21": [4.0, 5.54, 5.66], "O30": [5.8, 6.03, 7.44], "O31": [3.48, 6.82, 7.93], "O34": [1.26, 9.62, 7.05], "O41": [10.38, 3.93, 3.61], "O43": [8.55, 2.94, 2.02], "O44": [10.94, 7.08, 3.07], "O49": [10.08, 5.8, 7.26], "O53": [6.02, 8.72, 6.91], "O56": [10.45, 5.05, 1.45], "O63": [9.12, 7.18, 1.14], "O66": [5.97, 11.19, 8.29], "Si75": [6.13, 6.96, 10.75], "Si77": [10.61, 6.67, 1.51], "Si83": [0.28, 5.59, 6.87], "Si87": [9.45, 7.09, 8.43], "Si95": [0.26, 8.37, 7.01], "Si99": [6.59, 10.21, 7.1], "Si100": [4.29, 5.61, 7.25], "Si102": [8.43, 6.48, 11.04], "Si103": [6.43, 7.47, 7.95], "F110": [8.29, 4.91, 11.5]}}], "notes_on_the_results": {"warnings": ["HSE06 often shares a hole between two O in silica, as at five of our six sites of Al there, where spin resonance finds it on one."]}}